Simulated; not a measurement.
{"formula": "Hf8C3N2", "space_group": "C2/m", "property": "optical response and colour of a metal", "method": {"name": "r²SCAN", "program": "dft", "known_error": "In our tests on 21 metals, its reflectance near 633 nm missed the measured one by 4 percentage points in the median, but by 19 to 28 in copper, TiN and AuAl₂, and in an earlier test by 38 in VN."}, "notes": ["The spectrum is that of independent particles, without local fields or spin–orbit coupling. The free electrons' damping isn't calculated, but taken as 0.1 eV. The transitions between bands are smeared by 0.1 eV, and their lifetimes, which would smooth peaks and dips, are left out.", "A reflectance is a flat surface's at normal incidence, and the colour is that of its mirror reflection in daylight. They and ε are means over polarisations. The film is free-standing and has that mean ε, and the sunlight is AM1.5G. The sphere is far smaller than the wavelength, and a value for a range is a mean over photon energy.", "The lowest plasmon is taken as the first energy at which ε₁ rises through zero with an ε₂ under 2, or under 5 if that zero is sharp. The strongest peak of energy loss can lie far higher. Over 8 eV ε₁ often grazes zero, so the plasmon can be many eV wide, and another zero could have counted. Its energy hasn't been tested against measurement."], "structure": {"cell": {"a": 11.225, "b": 6.47, "c": 5.648, "beta": 110.08}, "sites": [["Hf", "4i", 0.1223, 0, 0.7447], ["Hf", "4i", 0.3753, 0, 0.2664], ["Hf", "8j", 0.1241, 0.244, 0.2617], ["C", "2a", 0, 0, 0], ["C", "4h", 0, 0.2505, 0.5], ["N", "4i", 0.2496, 0, 0.4987]], "relaxed_in": "r²SCAN", "starting_structure": "a calculated one from the Alexandria database"}, "values": {"unscreened_plasma_energy_of_free_electrons_eV": 3.04, "least_unscreened_plasma_energy_over_polarisations_eV": 2.62, "polarisation_of_plasmon_and_onset": "in the direction in which the crystal conducts best", "lowest_plasmon_eV": 18.88, "interband_onset_eV": null, "reflectance_percent": {"450 nm": 44, "550 nm": 49, "633 nm": 50, "650 nm": 50}, "permittivity_at_633_nm": {"ε1": 2.9, "ε2": 19}, "interband_ε2": {"0.5 eV": 46, "0.75 eV": 34, "1 eV": 26, "1.25 eV": 21, "1.5 eV": 18, "2 eV": 18, "3 eV": 11, "5 eV": 6.6}, "colour_CIELAB": {"L*": 75, "a*": -1, "b*": 5, "C*": 5}, "sunlight_absorbed_by_an_opaque_piece_percent": 48, "daylight_through_a_10_nm_film_percent": 27, "width_of_hyperbolic_range_eV": 0.0, "absorption_of_a_small_sphere_in_water_um2_per_um3": {"400 to 700 nm": 17, "700 to 1350 nm": 6.4}, "mean_interband_ε2_from_800_to_2500_nm": 27}, "ground_state": {"method": "r²SCAN", "program": "dft", "energy_above_hull_meV_per_atom": 19, "magnetic_order": "none"}, "notes_on_the_results": {"notes": ["The DFT code found the electrons' ground state again for the spectrum, with its own PAW datasets, at the structure that an earlier build had relaxed. The spectrum's ε₁ includes, at each photon energy, the part from the empty bands above those that are summed, and from the atoms' cores where their datasets allow that.", "The free electrons' plasma energy is 3.04 eV (3.5 at 6° from a, 3.0 along b and 2.6 nearly perpendicular to the ab plane). The plasmon is given for light polarised in the direction in which the crystal conducts best. That polarisation's ε₁ first rises through zero at 1.40 eV, but with an ε₂ of 16 that is too damped to count as a plasmon. The lowest zero that is sharp, or has little loss, is the plasmon at 18.88 eV.", "For light polarised in the direction in which the crystal conducts best, the ε₂ of the transitions between bands is already over 1 at 0.3 eV, the lowest energy that is looked at, so no onset is given. A clear window, in which it stays under 1 just above the plasmon, is looked for only where the plasmon lies under 5 eV.", "At 633 nm, depending on the polarisation, the reflectance runs from 47 to 53%, a contrast of 5 points by the unrounded values.", "The absorption of a small sphere of it in water has no strong, clear peak between 0.5 and 5 eV, but rises to 53 μm² per μm³ by 5 eV. The sphere's plasmon needs ε₁ near −3.5 and a small ε₂.", "From 0.48 eV to 1.40 eV, ε₁ is negative for one polarisation and positive for another, and that is the widest of several such stretches. But to count as hyperbolic it has to be larger in size than ε₂ in both, and no such range is 0.05 eV wide. Within that stretch it comes nearest at 1.16 eV, where ε is −3.9 + 20i at 19° from a and 3.6 + 26i at 39° from c.", "ε₁ only grazes zero at the plasmon of 18.88 eV, so a small change in ε₁ would remove that crossing. At energies just above the plasmon it stays under 0.05, and it turns negative again at 19.53 eV. Its widest positive stretch after that is from 19.90 eV to the spectrum's end, at 24.00 eV."]}, "run_times": {"this_property": ["r²SCAN single point with independent-particle optics (13 atoms, 336 k-points, 101 empty bands, k·p interpolation between the k-points): 97 s on 16 vCPUs (Intel Xeon)."]}}